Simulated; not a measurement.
{"formula": "Ca5Si2O8(SO4)", "space_group": "Pnma", "property": "electronic permittivity and Born charges", "method": {"name": "HSE06 perturbation theory, with the ions held, on the structure from r²SCAN", "program": "dft", "known_error": "In our tests of HSE06 on 19 crystals without moments, the electronic permittivity was typically 2% from the measured one, and at worst 35% too low."}, "notes": ["The indices and the reflectance, at normal incidence, hold well below the gap and above the vibrations, and the polarisability is by Clausius and Mossotti's relation. A single permittivity is a mean over directions, and the single index and the reflectance follow from the mean electronic permittivity. The principal indices are listed lowest first, and the birefringence is their spread.", "Tensors have x along a and y in the plane of a and b, and a Born tensor is that of the atom at its site's listed position, with a row for each direction of the field. An element's sites are numbered in the structure's order.", "The structure's stability wasn't tested in HSE06.", "The remaining notes are on the crystal's structure and ground state.", "The gap in r²SCAN is typically 20 to 30% too narrow, by our tests."], "structure": {"cell": {"a": 6.834, "b": 15.364, "c": 10.167}, "sites": [["Ca", "4c", 0.0482, 0.25, 0.1896], ["Ca", "8d", 0.1366, 0.5867, 0.5678], ["Ca", "8d", 0.144, 0.5963, 0.1589], ["Si", "8d", 0.1534, 0.5747, 0.8668], ["S", "4c", 0.0183, 0.25, 0.587], ["O", "4c", 0.2334, 0.25, 0.6015], ["O", "4c", 0.4556, 0.25, 0.0528], ["O", "8d", 0.0322, 0.1098, 0.0451], ["O", "8d", 0.0625, 0.6704, 0.3516], ["O", "8d", 0.1112, 0.0085, 0.7695], ["O", "8d", 0.1812, 0.0503, 0.4764], ["O", "8d", 0.2144, 0.6543, 0.7691]], "relaxed_in": "r²SCAN", "starting_structure": "a measured one from the Crystallography Open Database"}, "values": {"electronic_permittivity": 2.67, "refractive_index": 1.63, "principal_refractive_indices": [1.631, 1.633, 1.635], "birefringence": 0.005, "reflectance_below_the_gap": 0.058, "electronic_polarisability_Å3_per_formula_unit": 22.8, "electronic_permittivity_tensor": [[2.66, 0, 0], [0, 2.67, 0], [0, 0, 2.67]], "born_charges_e": [{"site": "Ca1", "mean": 2.43, "tensor": [[2.47, 0, 0.19], [0, 2.87, 0], [0.08, 0, 1.95]]}, {"site": "Ca2", "mean": 2.34, "tensor": [[2.54, 0, 0.08], [-0.03, 2.24, 0.07], [0.15, 0.11, 2.24]]}, {"site": "Ca3", "mean": 2.39, "tensor": [[2.26, 0.19, -0.16], [0.12, 2.26, 0.04], [-0.09, -0.06, 2.67]]}, {"site": "Si", "mean": 2.82, "tensor": [[2.68, -0.08, 0.02], [-0.04, 2.71, -0.1], [0.09, -0.09, 3.07]]}, {"site": "S", "mean": 3.56, "tensor": [[3.37, 0, 0.07], [0, 3.93, 0], [0.04, 0, 3.38]]}, {"site": "O1", "mean": -1.46, "tensor": [[-2.05, 0, -0.2], [0, -1.36, 0], [-0.16, 0, -0.96]]}, {"site": "O2", "mean": -1.53, "tensor": [[-1.07, 0, 0.31], [0, -1.38, 0], [0.41, 0, -2.13]]}, {"site": "O3", "mean": -1.86, "tensor": [[-2.24, -0.16, 0.13], [-0.14, -1.51, -0.09], [0.12, -0.08, -1.83]]}, {"site": "O4", "mean": -1.58, "tensor": [[-1.16, 0.38, 0.26], [0.45, -2.06, -0.56], [0.25, -0.52, -1.54]]}, {"site": "O5", "mean": -1.85, "tensor": [[-1.63, 0.17, 0.13], [0.15, -2.02, 0.29], [0.17, 0.27, -1.91]]}, {"site": "O6", "mean": -1.89, "tensor": [[-2.11, -0.15, 0.22], [-0.11, -1.56, 0.24], [0.21, 0.27, -1.99]]}, {"site": "O7", "mean": -1.88, "tensor": [[-1.71, -0.16, 0.22], [-0.17, -2.1, 0.32], [0.13, 0.34, -1.84]]}]}, "measured": ["Measured: refractive index 1.637 (ternesite, middle principal value, natural mineral).", "Measured: refractive index 1.632 (silicocarnotite type, at 589 nm, least principal value)."], "ground_state": {"method": "r²SCAN", "program": "dft", "energy_above_hull_meV_per_atom": 2, "magnetic_order": "none"}, "run_times": {"this_property": ["HSE06 single point (80 atoms, 4 k-points): 83 s on 16 vCPUs (Intel Xeon).", "HSE06 DFPT permittivity and Born charges with their ground state (80 atoms, 4 k-points, further k-points of its own for the field's response): 5.8 min on 32 vCPUs (Intel Xeon).", "Together these used 3.4 vCPU-hours."]}}